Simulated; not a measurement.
{"formula": "La6RhSe5", "space_group": "C2/m", "property": "electric field gradients and quadrupole couplings", "method": {"name": "r²SCAN+rVV10", "program": "dft", "known_error": "In our tests on 74 crystals, 83 quadrupole couplings of various elements lay typically 10% from the measured ones, and within 25% four times in five, though small ones can be far off."}, "notes": ["The gradients are for atoms at rest. Vzz is the tensor's principal value of largest size. A coupling is the size of eQVzz/h, for the isotope's tabulated quadrupole moment Q (Stone, IAEA, INDC(NDS)-0833, 2021). A site's number counts its element's sites in the structure's order."], "caution": "Some of these results are doubtful; see the notes after them.", "values": {"sites": {"La1": {"Vzz_1e21_V_per_m2": -2.02, "asymmetry": 0.06, "Vzz_axis": "along its bonds to Rh and Se", "isotope": "139La", "quadrupole_coupling_size_MHz": 10.1, "highest_NQR_line_MHz": 2.15}, "La2": {"Vzz_1e21_V_per_m2": -0.67, "asymmetry": 0.68, "Vzz_axis": "at 14° to its shortest bond (to Rh)", "isotope": "139La", "quadrupole_coupling_size_MHz": 3.35, "highest_NQR_line_MHz": 0.683}, "Rh": {"Vzz_1e21_V_per_m2": -5.41, "asymmetry": 0.15}, "Se1": {"Vzz_1e21_V_per_m2": 4.14, "asymmetry": 0.24}, "Se2": {"Vzz_1e21_V_per_m2": 1.04, "asymmetry": 0.35}, "Se3": {"Vzz_1e21_V_per_m2": -1.91, "asymmetry": 0.3}}}, "structure": {"cell": {"a": 7.479, "b": 12.859, "c": 7.437, "beta": 109.79}, "sites": [["La", "4i", 0.2416, 0, 0.7529], ["La", "8j", 0.2389, 0.16, 0.2397], ["Rh", "2a", 0, 0, 0], ["Se", "2d", 0, 0.5, 0.5], ["Se", "4g", 0, 0.3341, 0], ["Se", "4h", 0, 0.1735, 0.5]], "relaxed_in": "r²SCAN+rVV10", "starting_structure": "a calculated one from the Alexandria database"}, "ground_state": {"method": "r²SCAN+rVV10", "program": "dft", "energy_above_hull_meV_per_atom": 16, "magnetic_order": "none"}, "notes_on_the_results": {"notes": ["At La1, a coarser mesh of k-points changes the gradient by 6%.", "At La2, a coarser mesh of k-points changes the gradient by 7%.", "At Rh, Se1, Se2 and Se3, a coarser mesh of k-points may change the gradient by up to a quarter, or by 0.04 × 10²¹ V/m² where it is small."]}, "run_times": {"this_property": ["r²SCAN+rVV10 single point with electric field gradients, 2 runs (12 atoms): 21 s (576 k-points) and 23 s (288 k-points) on 16 vCPUs (AMD EPYC)."]}}